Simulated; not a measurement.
{"formula": "ZnBeTe2", "space_group": "Pmn2_1", "property": "point defect", "of": {"defect": "Te vacancy", "site": ["Te", "2a", 0, 0.1013, 0.3837]}, "method": {"name": "r²SCAN+rVV10 supercell at one k-point, searched from several starting structures in PBEsol, corrected for its size, and set against HSE06's band edges", "program": "VASP 6.6.1, with our DFT code for the band edges and the permittivity, and pydefect 0.10.1 for the correction", "known_error": "Seven anion vacancies' levels were 0.6 eV from measured ones on average; formation energies were 0.5 eV off for Schottky and Frenkel pairs, nearly all in halides, and a like calculation of neutral oxygen vacancies was 0.8 eV off."}, "notes": ["Charges from +2 to −4 were calculated, in a supercell of 48 atoms whose images lie 9.9 Å apart. There, at one mean-value k-point, away from Γ, VASP relaxed 24 defect structures with PBEsol, and then, with r²SCAN+rVV10, the best at each charge that the defect held. A relaxation stops, often at its first step in the second functional, once it is predicted to gain under 4 meV more in the first or 8 meV in the second, and that gain is counted. One that runs out of steps may have up to 50 meV left. The size correction (after Kumagai and Oba) uses a static permittivity of 9.0 to 9.3 by axis. Of two sites it is on the one that is lowest at a charge of +2, by 0.39 eV in PBEsol. Its other charges were started only there, and on another site its levels may differ.", "The remaining notes are on the crystal's structure and ground state.", "The gap in r²SCAN+rVV10 is typically 20 to 30% too narrow, by our tests.", "With spin–orbit coupling a gap in r²SCAN+rVV10 is usually too narrow, so it needn't be nearer the real one than the gap without."], "caution": "Some of these results are doubtful; see the notes after them.", "values": {"host_band_gap_eV": 2.57, "stable_charges": [2, 0, -2], "further_charges_may_be_stable": true, "transition_levels": [{"charges": "+2/0", "above_valence_band_eV": 0.34, "below_conduction_band_eV": 2.23}, {"charges": "0/-2", "above_valence_band_eV": 1.61, "below_conduction_band_eV": 0.97}], "formation_energy_with_fermi_level_at_valence_band_top_eV": {"+2": 1.47, "+1": 2.24, "0": 2.15, "-1": 3.88, "-2": 5.36}, "formation_energy_with_fermi_level_in_mid_gap_eV": 2.15, "growth_for_these_energies": {"favours_the_defect": "most", "chemical_potentials_from_elements_at_0_K_eV": {"Te": -0.92}, "in_equilibrium_with": ["the phases into which the crystal would decompose, in its place", "elemental Be", "solid BeTe from the Materials Project"]}, "opposite_growth": {"chemical_potentials_from_elements_at_0_K_eV": {"Te": 0.0}, "in_equilibrium_with": ["the phases into which the crystal would decompose, in its place", "elemental Te"], "adds_to_formation_energy_eV": 0.92}, "capture_of_a_carrier": {"charge_before": -2, "captures": "hole", "zero_phonon_line_eV": 1.48, "relaxation_energy_eV": 0.43, "mean_phonon_energy_meV": null, "huang_rhys_factor": null, "classical_barrier_to_nonradiative_capture_eV": null, "emission_peak_if_radiative_eV": 1.06, "emission_width_at_300_K_eV": 0.36}}, "structure": {"cell": {"a": 4.121, "b": 7.19, "c": 6.796}, "sites": [["Zn", "2a", 0, 0.0901, 0], ["Be", "2a", 0, 0.4222, 0.4972], ["Te", "2a", 0, 0.1013, 0.3837], ["Te", "2a", 0, 0.4316, 0.8623]], "relaxed_in": "r²SCAN+rVV10", "starting_structure": "a calculated one from the Alexandria database"}, "ground_state": {"method": "r²SCAN+rVV10", "program": "our DFT code", "energy_above_hull_meV_per_atom": 24, "magnetic_order": "none"}, "notes_on_the_results": {"notes": ["Aligned by the mean electrostatic potential, HSE06's valence-band top lies 0.27 eV below r²SCAN+rVV10's, and its conduction-band bottom 0.21 eV above r²SCAN+rVV10's, whose gap is 2.10 eV with the supercell's settings. These values leave out spin–orbit coupling, which narrows the ground state's gap by 0.25 eV. Unless it is said below, a deep level stays put while those edges move, so its depth changes by that edge's shift.", "The level (+2/0) takes more than one electron at once (negative U), and there the charge +1 lies 0.44 eV higher. The level (0/−2) takes more than one electron at once (negative U), and there the charge −1 lies 0.12 eV higher.", "At a charge of +2, its nearest Be (at first 2.43 Å away) moves about 0.55 Å outwards, and its 3 nearest Zn (at first 2.60 Å away) move about 0.5 Å outwards. At a charge of 0, its nearest Be (at first 2.43 Å away) moves about 0.5 Å outwards, and its 3 nearest Zn (at first 2.60 Å away) move about 0.7 Å inwards. At a charge of −2, one Zn atom nearby moves 2.6 Å, into the empty site, and then has 1 Be at 2.19 Å and 2 Zn at 2.54 Å. At a charge of −3, with one unpaired electron and 58% of the atoms' spin on three Zn, one Zn atom nearby moves 2.7 Å, into the empty site, and then has 1 Be at 2.16 Å and 2 Zn at 2.41 Å.", "At a charge of −4 it or the atoms near it can rearrange, but the best such structure that was found misses being stable by 0.35 eV where it comes nearest: one Zn atom nearby moves 1.9 Å towards the site, and then has 2 Zn at 2.55 to 2.60 Å and 1 Be at 2.55 Å, while 2 other Zn atoms move 1.1 to 1.7 Å.", "These energies put the crystal 24 meV per atom above its competing phases of other formulas, which is within the functional's error, so it is taken as level with them, which narrows the chemical potentials' range or fixes them.", "At a charge of −2 the defect can capture a hole from the valence-band top, which frees 1.48 eV. The atoms then rearrange, by 17.5 amu^½ Å in mass-weighted distance, and give 0.43 eV to phonons, so the emission peaks at 1.06 eV. Of that relaxation, 0.05 eV is the correction for the cell's size, mostly for the ions' polarisation beyond it. The motion and its forces are only those within the cell. An atom moves by 1.5 Å or more, so that distance is too long if a like site lies nearer. By the forces that set off that motion, the phonons' mean energy is 24 meV, and so the Huang–Rhys factor is 18. That makes the band 0.24 eV wide at half its height in the cold, and 0.36 eV at 300 K. The two states' parabolas cross 0.65 eV up, which is the classical barrier to capture without light. Any error in HSE06's gap passes into these energies. This capture is at the level (−1/−2), 1.48 eV above the valence-band top and 1.09 eV below the conduction-band bottom. That isn't among the levels above, since the state at a charge of −1 misses being stable by 0.12 eV where it comes nearest. In that state, with one unpaired electron and 47% of the atoms' spin on two Zn, one Zn atom nearby moves 1.1 Å towards the site, and then has 2 Zn at 2.55 to 2.65 Å and 3 Te at 2.83 to 3.05 Å, while 2 other Zn atoms move 0.6 to 0.7 Å towards the site. One pair of parabolas doesn't describe so long a move, so the phonons' energy, the Huang–Rhys factor and the barrier can't be trusted. In our tests in GaN, this method's emission peaks were 0.15 to 0.9 eV too low.", "At a charge of −3 the defect has more electrons than its kind usually holds. The extra electrons may be trapped on the host's atoms beside it, and no run shows whether they would be lower if trapped far away.", "A charge more negative than −2 would be unusual for this defect, and isn't counted. With the Fermi level at the conduction-band bottom, Zn on Te's site and a distant vacancy of Zn together cost 1.1 eV less, so there this vacancy may turn into such a pair. Whether a charge more negative than −2 is stable isn't known, since that turns on an energy that this method can't give.", "These numbers aren't settled, and are only for information. With the Fermi level at the valence-band top, the formation energy came out at 7.89 eV at a charge of −3 and 10.82 eV at −4. Counted from the valence-band top, the runs put the level (−2/−3) at 2.53 eV.", "At a charge of −2 and −3 it has in effect become Zn on Te's site beside a vacancy of Zn. No barrier to that change was calculated, so a plain vacancy may persist, with other levels. Only the nearest neighbours are listed, so longer bonds may be left out. HSE06 often makes so wide a gap too narrow, by a few tenths of an eV or, in the widest, by over 2 eV, so levels may lie further from one edge or both than is given, and one just inside the true gap may be missed. The edges' error also passes into the formation energies of charged states, and of those with a shallow or localised carrier."]}, "run_times": {"this_property": ["Our DFT code, r²SCAN single point, 2 runs (8 atoms): 4 s (54 k-points) and 10 s (180 k-points) on 4 vCPUs (AMD EPYC).", "Our DFT code, r²SCAN single point with band energies, 4 runs (8 atoms, 54 k-points): from 6 s (bands at 7 k-points) to 14 s (bands at 78 k-points) on 4 vCPUs (AMD EPYC), summing to 34 s.", "Our DFT code, HSE06 single point with band energies (8 atoms, 54 k-points, bands at 3 k-points): 48 s on 16 vCPUs (AMD EPYC).", "Our DFT code, r²SCAN single point with band energies (8 atoms, 108 k-points, bands at 4 k-points): 16 s on 4 vCPUs (AMD EPYC).", "Our DFT code, r²SCAN DFPT Γ-point phonons, permittivity and Born charges with their ground state (8 atoms, 72 k-points, further k-points of its own for the field's response): 38 s on 16 vCPUs (AMD EPYC).", "pydefect, finite-size charge corrections, 28 runs: 2 to 3 s each on 4 vCPUs (Intel Xeon), summing to 57 s.", "Its runs, timed or not, include those on the perfect crystal, and any on an element, but not those behind its hull of competing phases."]}}